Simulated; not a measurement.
{"formula": "Ti3Co4Ga", "space_group": "R-3m", "property": "optical response and colour of a metal", "method": {"name": "r²SCAN", "program": "dft", "known_error": "In our tests on 21 metals, its reflectance near 633 nm missed the measured one by 4 percentage points in the median, but by 19 to 28 in copper, TiN and AuAl₂, and in an earlier test by 38 in VN."}, "notes": ["The spectrum is that of independent particles, without local fields or spin–orbit coupling. The free electrons' damping isn't calculated, but taken as 0.1 eV. The transitions between bands are smeared by 0.1 eV, and their lifetimes, which would smooth peaks and dips, are left out.", "A reflectance is a flat surface's at normal incidence, and the colour is that of its mirror reflection in daylight. They and ε are means over polarisations. The film is free-standing and has that mean ε, and the sunlight is AM1.5G. The sphere is far smaller than the wavelength, and a value for a range is a mean over photon energy.", "These are the figures of the magnetic order that is given, and can change much with that order. The plasma energy and colour can be far off if the moments are false.", "The lowest plasmon is taken as the first energy at which ε₁ rises through zero with an ε₂ under 2, or under 5 if that zero is sharp. The strongest peak of energy loss can lie far higher. Over 8 eV ε₁ often grazes zero, so the plasmon can be many eV wide, and another zero could have counted. Its energy hasn't been tested against measurement.", "The remaining notes are on the crystal's structure and ground state.", "r²SCAN can give a metal moments that are too large, or that the real one lacks, and can choose the wrong order."], "values": {"unscreened_plasma_energy_of_free_electrons_eV": 2.47, "least_unscreened_plasma_energy_over_polarisations_eV": 2.35, "polarisation_of_plasmon_and_onset": "along c", "lowest_plasmon_eV": 16.02, "interband_onset_eV": null, "reflectance_percent": {"450 nm": 55, "550 nm": 55, "633 nm": 55, "650 nm": 55}, "permittivity_at_633_nm": {"ε1": 22, "ε2": 29}, "interband_ε2": {"0.5 eV": 45, "0.75 eV": 23, "1 eV": 13, "1.25 eV": 12, "1.5 eV": 12, "2 eV": 29, "3 eV": 28, "5 eV": 9.8}, "colour_CIELAB": {"L*": 79, "a*": 0, "b*": 0, "C*": 0}, "sunlight_absorbed_by_an_opaque_piece_percent": 48, "daylight_through_a_10_nm_film_percent": 14, "width_of_hyperbolic_range_eV": 0.0, "absorption_of_a_small_sphere_in_water_um2_per_um3": {"400 to 700 nm": 7.3, "700 to 1350 nm": 3.3}, "mean_interband_ε2_from_800_to_2500_nm": 18}, "structure": {"cell": {"a": 4.156, "c": 20.525}, "sites": [["Ti", "3a", 0, 0, 0], ["Ti", "6c", 0, 0, 0.2458], ["Co", "6c", 0, 0, 0.1225], ["Co", "6c", 0, 0, 0.3733], ["Ga", "3b", 0, 0, 0.5]], "relaxed_in": "r²SCAN", "starting_structure": "a calculated one from the Alexandria database"}, "ground_state": {"method": "r²SCAN", "program": "dft", "energy_above_hull_meV_per_atom": 0, "magnetic_order": "ferromagnetic"}, "notes_on_the_results": {"notes": ["The free electrons' plasma energy is 2.47 eV (2.4 across c and 2.7 along c). The plasmon is given for light polarised along c, where the crystal conducts best. That polarisation's ε₁ first rises through zero at 0.75 eV, but with an ε₂ of 15 that is too damped to count as a plasmon. The lowest zero that is sharp, or has little loss, is the plasmon at 16.02 eV.", "Up to 8 eV, the mean ε₂ of the transitions between bands has a local peak of 29 at 2.1 eV. For light polarised along c, the ε₂ of the transitions between bands is already over 1 at 0.3 eV, the lowest energy that is looked at, so no onset is given. A clear window, in which it stays under 1 just above the plasmon, is looked for only where the plasmon lies under 5 eV.", "Between 0.5 and 5 eV, a small sphere of it in water absorbs with its most prominent peak at 0.96 eV, where its cross-section for each volume is 5.0 μm² per μm³ and ε is 2.7 + 15i for the polarisation that absorbs most. By 5 eV that cross-section has risen further, to 51. The sphere's plasmon needs ε₁ near −3.5 and a small ε₂.", "From 0.75 eV to 0.91 eV, ε₁ is negative for one polarisation and positive for another. But to count as hyperbolic it has to be larger in size than ε₂ in both, and no such range is 0.05 eV wide. Within that stretch it comes nearest at 0.79 eV, where ε is −5.1 + 26i across c and 3.2 + 14i along c."]}, "run_times": {"this_property": ["r²SCAN single point with independent-particle optics (8 atoms, 864 k-points, 68 empty bands, k·p interpolation between the k-points, spin-polarised): 42 min on 16 vCPUs (AMD EPYC)."]}}